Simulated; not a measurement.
{"formula": "Sc2Si2O7", "space_group": "C2/m", "property": "point defect", "of": {"defect": "interstitial Si"}, "method": {"name": "r²SCAN supercell at one k-point, searched from several starting structures in PBEsol, relaxed in VASP, given its energies by single points in our DFT code, corrected for its size, and set against HSE06's band edges", "program": "VASP 6.6.1 for the supercells' structures, with our DFT code for their energies, our DFT code for the band edges and the permittivity, and pydefect 0.10.1 for the correction", "known_error": "This sort of defect wasn't checked systematically, but donors' levels deeper than 0.1 eV were 0.4 eV from measured ones on average, and anion vacancies' 0.6 eV; formation energies were 0.5 eV off for Schottky and Frenkel pairs, nearly all in halides, and a like calculation of neutral oxygen vacancies was 0.8 eV off. All those tests but the oxygen vacancies' had VASP's energies for the supercells, and not our DFT code's. The cells weren't relaxed again in our DFT code, which would usually change the energies only slightly. A capture's relaxation and emission peak are more sensitive to that."}, "notes": ["Charges from +4 to 0 were calculated, in a supercell of 88 atoms whose images lie 10.2 Å apart. There, at one mean-value k-point, away from Γ, VASP relaxed 19 defect structures with PBEsol, and then, with r²SCAN, the best at each charge that the defect held. A relaxation stops, often at its first step in the second functional, once it is predicted to gain under 4 meV more in the first or 8 meV in the second, and that gain is counted. One that runs out of steps may have up to 50 meV left. The size correction (after Kumagai and Oba) uses a static permittivity of 8.6 to 11.3 by axis.", "The remaining notes are on the crystal's structure and ground state.", "The gap in r²SCAN is typically 20 to 30% too narrow, by our tests."], "caution": "Some of these results are doubtful; see the notes after them.", "structure": {"cell": {"a": 6.514, "b": 8.5, "c": 4.688, "beta": 102.81}, "sites": [["Sc", "4g", 0, 0.3097, 0], ["Si", "4i", 0.2239, 0, 0.408], ["O", "2c", 0, 0, 0.5], ["O", "4i", 0.3939, 0, 0.7204], ["O", "8j", 0.2359, 0.1575, 0.2131]], "relaxed_in": "r²SCAN", "starting_structure": "a measured one from the Crystallography Open Database"}, "values": {"host_band_gap_eV": 6.39, "stable_charges": [4, 2, 1, 0], "further_charges_may_be_stable": true, "transition_levels": [{"charges": "+4/+2", "above_valence_band_eV": 3.23, "below_conduction_band_eV": 3.16}, {"charges": "+2/+1", "above_valence_band_eV": 4.17, "below_conduction_band_eV": 2.22}, {"charges": "+1/0", "above_valence_band_eV": 4.43, "below_conduction_band_eV": 1.96}], "formation_energy_with_fermi_level_at_valence_band_top_eV": {"+4": -9.71, "+3": -6.12, "+2": -3.25, "+1": 0.91, "0": 5.34}, "formation_energy_with_fermi_level_in_mid_gap_eV": 3.07, "growth_for_these_energies": {"favours_the_defect": "most", "chemical_potentials_from_elements_at_0_K_eV": {"Si": 0.0}, "in_equilibrium_with": ["elemental Si"]}, "opposite_growth": {"chemical_potentials_from_elements_at_0_K_eV": {"Si": -7.08}, "in_equilibrium_with": ["O₂ gas at 1000 K and 1 bar", "solid Sc₂O₃ from the Materials Project"], "adds_to_formation_energy_eV": 7.08}, "unpaired_electrons": {"+4": 0, "+2": 0, "+1": 1, "0": 0}, "capture_of_a_carrier": {"charge_before": 3, "captures": "electron", "zero_phonon_line_eV": 3.53, "relaxation_energy_eV": 1.75, "mean_phonon_energy_meV": 55, "huang_rhys_factor": null, "classical_barrier_to_nonradiative_capture_eV": 0.45, "emission_peak_if_radiative_eV": 1.77, "emission_width_at_300_K_eV": 0.82}}, "ground_state": {"method": "r²SCAN", "program": "our DFT code", "energy_above_hull_meV_per_atom": 0, "magnetic_order": "none"}, "notes_on_the_results": {"notes": ["Aligned by the mean electrostatic potential, HSE06's valence-band top lies 0.80 eV below r²SCAN's, and its conduction-band bottom 0.61 eV above r²SCAN's, whose gap is 4.98 eV with the supercell's settings. Unless it is said below, a deep level stays put while those edges move, so its depth changes by that edge's shift.", "The formation energies and levels are from single points in our DFT code with r²SCAN, at the same k-point, on the structures that VASP relaxed: the perfect cell's and the defect's at charges of +4, +3, +2, +1 and 0. The elements' energies are our DFT code's too, as the chemical potentials are. The structures, the spins, the orbitals that decide which states count and the relaxation that follows a capture are VASP's. So are r²SCAN's own gap and band edges above, and the energy by which the perfect crystal traps a carrier, which therefore compares only roughly with the energies here.", "The level (+4/+2) takes more than one electron at once (negative U), and there the charge +3 lies 0.36 eV higher.", "At a charge of +2, it has 3 O at 1.75 to 1.82 Å, and 2 O atoms have moved 0.8 to 0.9 Å off their sites. At a charge of +1, with one unpaired electron and 78% of the atoms' spin on two Sc and one Si, it has 2 O at 1.77 to 1.81 Å, and one Sc atom has moved 0.8 Å away from it. At a charge of +4, it has 5 O at 1.69 to 1.81 Å, and one Sc atom has moved 1.6 Å away from it. At a charge of 0, it has 2 O at 1.84 to 1.89 Å, and 2 O atoms have moved 0.7 to 0.8 Å away from it.", "At a charge of +3 the defect can capture an electron from the conduction-band bottom, which frees 3.53 eV. The atoms then move, and give 1.75 eV to phonons, so the emission peaks at 1.77 eV. Of that relaxation, 0.34 eV is the correction for the cell's size, mostly for the ions' polarisation beyond it. The motion and its forces are only those within the cell. By the forces that set off that motion, the phonons' mean energy is 55 meV, and so the Huang–Rhys factor is 32. That makes the band 0.73 eV wide at half its height in the cold, and 0.82 eV at 300 K. The two states' parabolas cross 0.45 eV up, which is the classical barrier to capture without light. Any error in HSE06's gap passes into these energies. This capture is at the level (+3/+2), 2.86 eV above the valence-band top and 3.53 eV below the conduction-band bottom. That isn't among the levels above, since the state at a charge of +3 misses being stable by 0.36 eV where it comes nearest. In that state, with one unpaired electron and 58% of the atoms' spin on one Si and one Sc, it has 5 O at 1.76 to 2.07 Å, and one O atom has moved 0.8 Å towards it. Stiff modes rule the phonons' mean energy, and far softer ones may rule the atoms' motion, so that Huang–Rhys factor can't be trusted. The electron is taken from its band's edge, though by this method it first traps itself in this crystal, by 0.48 eV, which would lower the zero-phonon line by as much. In our tests in GaN, this method's emission peaks were 0.15 to 0.9 eV too low.", "No run was made at a negative charge, since the search stops where PBEsol shows no level of the defect's own for more electrons, so such a state isn't ruled out.", "O₂ is taken as no richer than at 1000 K and 1 bar, and all else is at 0 K. With the Fermi level less than 2.43 eV above the valence-band top its energy is below zero, so it would form until it had pushed the Fermi level back.", "The size correction reaches 3.5 eV, so the energy at a charge of +4 and +3 is less sure. Each charge's spin was chosen in PBEsol, at a k-point that splits degenerate levels, so a higher one may be the true one. Only its likeliest places were calculated, so a lower one may have been missed. Only the nearest neighbours are listed, so longer bonds may be left out. HSE06 often makes so wide a gap too narrow, by a few tenths of an eV or, in the widest, by over 2 eV, so levels may lie further from one edge or both than is given, and one just inside the true gap may be missed. The edges' error also passes into the formation energies of charged states, and of those with a shallow or localised carrier."]}, "run_times": {"this_property": ["Our DFT code, r²SCAN single point, 7 runs: from 6 s (11 atoms, 80 k-points) to 96 s (89 atoms, 1 k-point, spin-polarised, charged cell) on 4 vCPUs, summing to 6.1 min.", "Our DFT code, HSE06 single point with band energies (11 atoms, 48 k-points, bands at 2 k-points): 16 s on 16 vCPUs (AMD EPYC).", "Our DFT code, r²SCAN single point with band energies (11 atoms, 144 k-points, bands at 4 k-points): 8 s on 4 vCPUs (AMD EPYC).", "Our DFT code, r²SCAN DFPT Γ-point phonons, permittivity and Born charges with their ground state (11 atoms, 80 k-points, further k-points of its own for the field's response): 67 s on 16 vCPUs (Intel Xeon).", "pydefect, finite-size charge corrections, 22 runs: 2 to 4 s each on 4 vCPUs (AMD EPYC), summing to 62 s.", "Its runs, timed or not, include those on the perfect crystal, and any on an element, but not those behind its hull of competing phases."]}}